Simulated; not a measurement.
{"formula": "Gd0.625Y0.375NbO4", "space_group": "C2/c", "property": "random alloy", "of": {"alloy": "Gd1-xYxNbO4", "x": 0.375}, "method": {"name": "r²SCAN on a special quasirandom cell of 96 atoms, at 0 K and without the entropy of mixing; the gap is HSE06's without spin–orbit coupling, from that cell's highest filled level to its lowest empty one", "program": "The DFT code, and icet 4.0 for the arrangement"}, "notes": ["The gap is that of one small arrangement, whose outermost levels may lie on a few atoms, so it can differ in a larger cell.", "In our tests two codes' mixing energies differed by up to 1.3 meV per atom, which here would be 0.03 eV in the interaction parameter.", "r²SCAN can choose the wrong magnetic order for an end member, or give one to a crystal that really has none.", "The distances are means over each shared site's 8 nearest atoms.", "Our list of phases has no other structure of this formula, so none was compared."], "structure": {"cell": {"a": 7.131, "b": 11.069, "c": 5.116, "beta": 131.74}, "sites": [[{"Gd": 0.625, "Y": 0.375}, "4e", 0, 0.1285, 0.25], ["Nb", "4e", 0, 0.6078, 0.25], ["O", "8f", 0.1585, 0.2904, 0.6616], ["O", "8f", 0.2455, 0.4674, 0.1982]], "relaxed_in": "r²SCAN", "starting_structure": "one between the relaxed GdNbO4 and YNbO4, both begun in the structure of GdNbO4, which is a calculated one from the Materials Project"}, "values": {"band_gap_eV": 5.25, "mixing_energy_meV_per_atom": 0.6, "interaction_parameter_eV_per_shared_site": 0.016, "formation_energy_eV_per_atom": -3.431, "net_spin_moment_μB_per_atom": 0.0, "mean_sizes_of_spin_moments_in_atomic_spheres_μB": {"Gd": 6.88}, "density_g_per_cm3": 6.36, "volume_Å3_per_atom": 12.55, "volume_above_vegards_law_percent": 0.0, "mean_nearest_neighbour_distances_Å": {"Gd–O": 2.39, "Y–O": 2.37}}, "ground_state": {"method": "r²SCAN", "program": "dft", "energy_above_hull_meV_per_atom": 1}, "notes_on_the_results": {"notes": ["The cell's spins were started in the antiferromagnetic order that was found for GdNbO4. No other start was tried, so a lower state may exist, and a real alloy's spins may be disordered. The mixing energy is taken from each end member's own lowest state, which for YNbO4 has no moments.", "The search for the arrangement kept half of the Y atoms on the sites of each direction of spin, as a random alloy has them on average. The cell is partly ordered, since its pairs' correlations miss a random alloy's by up to 0.31, so its mixing energy may differ from a random alloy's.", "The structure is the supercell's average, in GdNbO4's symmetry, and the atoms lie up to 0.03 Å from its sites. A learned potential took the relaxation's first steps, and DFT finished it.", "The formation energy is relative to ferromagnetic hcp Gd, hcp Y (ferromagnetic in r²SCAN, unlike the real metal; the moments lower it by about 40 meV per atom), bcc Nb and O₂ molecules."], "on_the_method": {"known_error": "In our tests on 35 oxides of early transition metals to which it gave over 4 eV, HSE06's gap was always wider than the measured one, mostly an edge of absorption, by 1.0 eV on average."}}, "run_times": {"this_property": ["r²SCAN single point, 11 runs: from 9 s (12 atoms, 60 k-points, spin-polarised, light settings) to 50 s (12 atoms, 256 k-points, spin-polarised) on 4 vCPUs, summing to 3.5 min.", "r²SCAN single point, 7 runs (spin-polarised): from 9 s (24 atoms, 30 k-points, light settings) to 20 min (96 atoms, 48 k-points) on 16 vCPUs, summing to 21 min.", "r²SCAN relaxation, 2 runs (12 atoms): 12 s (75 k-points, 6 steps) and 23 s (60 k-points, spin-polarised, 7 steps) on 4 vCPUs.", "r²SCAN relaxation (96 atoms, 8 k-points, spin-polarised, 5 steps): 4.3 min on 16 vCPUs (Intel Xeon).", "r²SCAN single point with band energies, 5 runs (12 atoms): from 7 s (75 k-points, bands at 27 k-points) to 2.0 min (256 k-points, bands at 111 k-points, spin-polarised) on 4 vCPUs, summing to 4.3 min.", "r²SCAN single point with band energies, 3 runs: from 10 s (12 atoms, 75 k-points, bands at 111 k-points) to 19 min (96 atoms, 48 k-points, bands at 49 k-points, spin-polarised) on 16 vCPUs, summing to 30 min.", "The learned potential PET-MAD, first guess at the structure, which DFT may not use (12 atoms): 13 s on 4 vCPUs (Intel Xeon).", "The learned potential PET-OMat, relaxations of the shaken end members, with the choice of their supercell (96 atoms): 39 s on 4 vCPUs (Intel Xeon).", "icet and the learned potential PET-OMat, search for a special quasirandom structure, and its relaxation to start DFT from, 2 runs (96 atoms): 21 to 23 s each on 4 vCPUs.", "HSE06 single point with band energies (96 atoms, 4 k-points, bands at 1 k-point, spin-polarised): 9.0 min on 32 vCPUs (Intel Xeon).", "Together these used 20 vCPU-hours.", "Its runs, timed or not, include those on its pure end members."]}}